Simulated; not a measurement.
{"formula": "Tl3YNp2Se6", "space_group": "C2/m", "property": "refractive index and optical absorption", "method": {"name": "r²SCAN+rVV10 by independent particles, moved to HSE06's gap, without excitons, local fields, phonons or spin–orbit coupling", "program": "dft", "known_error": "We have no test on magnets, and in our tests on 54 other crystals with direct gaps over 1.2 eV, it missed the refractive index measured below the gap by 3% on average."}, "notes": ["In a magnet one shift for all transitions is crude, and those within an ion's own shell, which colour many such crystals, are missing. With Tl and Np, spin–orbit coupling could lower the edge by anything from almost nothing to about 1.2 eV, and no value from this spectrum is corrected for that. If p, d or f levels of Tl and Np form a band edge, spin–orbit coupling mixes them, which can brighten a weak or forbidden transition, though not one that parity forbids, and can shrink the spread between polarisations. r²SCAN+rVV10 misplaces the f levels of Np, so the transitions from or to them are unreliable.", "Spin–orbit coupling, which is left out, splits a partly filled f shell, and may change the gap and this spectrum markedly.", "The onsets share the error of HSE06's gap. We have no test on such magnets, and in our tests on four magnetic dioxides of actinides HSE06 missed the measured gap by 0.3 eV on average.", "Coordinates of k are in the reciprocal axes of the conventional cell.", "The remaining notes are on the crystal's structure and ground state.", "A partly filled 5f shell has several states in r²SCAN, and a calculation can end in one that is up to 0.1 eV per atom above the lowest, with another gap and another ranking of the magnetic orders.", "The ground state's moments on neptunium are the spins alone, without the orbital moments that spin–orbit coupling brings. The real moments on neptunium, and their order, may be quite different, or they may vanish.", "r²SCAN puts the filled 5f levels of neptunium too high and the empty ones too low, so the real gap may be much wider than r²SCAN's.", "With spin–orbit coupling a gap in r²SCAN+rVV10 is usually too narrow, so it needn't be nearer the real one than the gap without.", "r²SCAN+rVV10 can choose the wrong magnetic order, or give one to a crystal that really has none."], "caution": "The crystal's structure or ground state is in some doubt; see the notes after the results.", "structure": {"cell": {"a": 7.323, "b": 12.678, "c": 8.025, "beta": 107.7}, "sites": [["Tl", "2a", 0, 0, 0], ["Tl", "4g", 0, 0.3317, 0], ["Y", "2d", 0, 0.5, 0.5], ["Np", "4h", 0, 0.1664, 0.5], ["Se", "4i", 0.2432, 0, 0.7101], ["Se", "8j", 0.2328, 0.3366, 0.7082]], "relaxed_in": "r²SCAN+rVV10", "starting_structure": "a calculated one from the Alexandria database"}, "values": {"refractive_index_at_long_wavelengths": 2.74, "electronic_permittivity": 7.5, "refractive_index_at_589_nm": 3.17, "refractive_index_at_589_nm_by_polarisation": {"perpendicular to the ab plane": 2.86, "along b": 3.31, "along a": 3.31}, "birefringence_at_long_wavelengths": 0.119, "birefringence_at_589_nm": 0.451, "abbe_number": null, "onset_of_direct_absorption_at_1_per_μm_eV": 2.29, "onset_above_band_gap_eV": 0.55, "onset_of_direct_absorption_at_10_per_μm_eV": 2.33, "direct_absorption_at_589_nm_per_μm": 0, "efficiency_of_an_ideal_solar_cell_0.5_μm_thick_by_direct_absorption_percent": 12.1}, "ground_state": {"method": "r²SCAN+rVV10", "program": "dft", "energy_above_hull_meV_per_atom": 2, "magnetic_order": "ferromagnetic", "kind_of_order_is_decided_in_this_method": false}, "notes_on_the_results": {"notes": ["Every transition is moved up by 0.95 eV, which makes the least direct gap 2.25 eV, as in HSE06. The band gap in HSE06 is 1.74 eV, and without phonons nothing is absorbed between the two.", "The transition across r²SCAN+rVV10's least direct gap, at the zone-boundary point k = (0, 0, 0.5), is forbidden or nearly so: its Kane energy 2|p|²/m is under 0.01 eV. The first transition at that point whose mean Kane energy is 1 eV or more lies 0.43 eV higher. But absorption is strong just above that gap, so the transition across the least direct gap doesn't describe the edge.", "Some polarisation reaches 1 per μm at 2.28 eV, and at 2.53 eV all of them do, a spread of 0.25 eV. The first polarisation lies along b and the last perpendicular to the ab plane, 90° apart.", "Up to 9 eV, the mean ε₂, smoothed by 0.1 eV, has peaks of 4.4 at 2.6 eV, 4.3 at 3.1 eV and 14 at 5.3 eV.", "The mean index rises by 0.2000 from 656 to 486 nm, for an Abbe number of 10.9, which doesn't count, since the crystal absorbs at or near those wavelengths.", "Sunlight (AM1.5G) offers 21.4 mA/cm² above the band gap of 1.74 eV, of which a film 500 nm thick on a mirror, with no reflection at its front, absorbs 9.3 by direct transitions. With only the radiative loss of a perfect absorber with that gap, a film's efficiency would be 12.1%. With so indirect a gap a real film also absorbs with a phonon's help, as silicon does, and could be far more efficient.", "The remaining notes are on the crystal's structure and ground state.", "The magnetic order is undecided, since the lowest states are too close to rank with confidence.", "The gap depends on the order: in r²SCAN+rVV10 and on the same k-points, another state, with opposed spins and no net moment, has a gap that is 0.39 eV wider."]}, "run_times": {"this_property": ["HSE06 single point with band energies, 2 runs (12 atoms, 3×3×3 k-mesh, bands at 7 k-points, spin-polarised): 12 to 15 min each on 16 vCPUs (Intel Xeon).", "PBEsol+U single point, 3 runs (12 atoms, 8 k-points, spin-polarised): 15 s to 2.2 min each on 4 vCPUs (Intel Xeon), summing to 3.5 min.", "PBEsol+U search for the lowest filling of the orbitals (12 atoms, 8 k-points, spin-polarised, light settings): 2.1 min on 4 vCPUs (Intel Xeon).", "r²SCAN+rVV10 single point with independent-particle optics, 2 runs (12 atoms, 128 k-points, spin-polarised): 3.1 min (1 k-point for the optics, 49 empty bands) and 15 min (92 empty bands, k·p interpolation between the k-points) on 16 vCPUs (Intel Xeon).", "Together these used 12 vCPU-hours."]}}